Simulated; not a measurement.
{"formula": "Sc3Rh2Si3", "space_group": "Cmcm", "property": "optical response and colour of a metal", "method": {"name": "r²SCAN", "program": "dft", "known_error": "In our tests on 21 metals, its reflectance near 633 nm missed the measured one by 4 percentage points in the median, but by 19 to 28 in copper, TiN and AuAl₂, and in an earlier test by 38 in VN."}, "notes": ["The spectrum is that of independent particles, without local fields or spin–orbit coupling. The free electrons' damping isn't calculated, but taken as 0.1 eV. The transitions between bands are smeared by 0.1 eV, and their lifetimes, which would smooth peaks and dips, are left out.", "A reflectance is a flat surface's at normal incidence, and the colour is that of its mirror reflection in daylight. They and ε are means over polarisations. The film is free-standing and has that mean ε, and the sunlight is AM1.5G. The sphere is far smaller than the wavelength, and a value for a range is a mean over photon energy.", "The lowest plasmon is taken as the first energy at which ε₁ rises through zero with an ε₂ under 2, or under 5 if that zero is sharp. The strongest peak of energy loss can lie far higher. Over 8 eV ε₁ often grazes zero, so the plasmon can be many eV wide, and another zero could have counted. Its energy hasn't been tested against measurement."], "values": {"unscreened_plasma_energy_of_free_electrons_eV": 2.37, "least_unscreened_plasma_energy_over_polarisations_eV": 1.84, "polarisation_of_plasmon_and_onset": "along a", "lowest_plasmon_eV": 17.52, "interband_onset_eV": null, "reflectance_percent": {"450 nm": 47, "550 nm": 44, "633 nm": 49, "650 nm": 49}, "permittivity_at_633_nm": {"ε1": 2.7, "ε2": 17}, "interband_ε2": {"0.5 eV": 33, "0.75 eV": 39, "1 eV": 26, "1.25 eV": 25, "1.5 eV": 24, "2 eV": 16, "3 eV": 12, "5 eV": 8.6}, "colour_CIELAB": {"L*": 73, "a*": 4, "b*": -1, "C*": 4}, "sunlight_absorbed_by_an_opaque_piece_percent": 49, "daylight_through_a_10_nm_film_percent": 30, "width_of_hyperbolic_range_eV": 0.0, "absorption_of_a_small_sphere_in_water_um2_per_um3": {"400 to 700 nm": 15, "700 to 1350 nm": 5.3}, "mean_interband_ε2_from_800_to_2500_nm": 29}, "structure": {"cell": {"a": 4.016, "b": 10.224, "c": 12.992}, "sites": [["Sc", "4c", 0, 0.1507, 0.25], ["Sc", "8f", 0, 0.4235, 0.1147], ["Rh", "8f", 0, 0.2842, 0.5837], ["Si", "4c", 0, 0.8433, 0.25], ["Si", "8f", 0, 0.1064, 0.0407]], "relaxed_in": "r²SCAN", "starting_structure": "a calculated one from the Open Quantum Materials Database"}, "ground_state": {"method": "r²SCAN", "program": "dft", "energy_above_hull_meV_per_atom": 17, "magnetic_order": "none"}, "notes_on_the_results": {"notes": ["The free electrons' plasma energy is 2.37 eV (2.9 along a, 2.2 along b and 1.8 along c). The plasmon is given for light polarised along a, where the crystal conducts best. That polarisation's ε₁ first rises through zero at 0.49 eV, but with an ε₂ of 50 that is too damped to count as a plasmon. The lowest zero that is sharp, or has little loss, is the plasmon at 17.52 eV.", "For light polarised along a, the ε₂ of the transitions between bands is already over 1 at 0.3 eV, the lowest energy that is looked at, so no onset is given. A clear window, in which it stays under 1 just above the plasmon, is looked for only where the plasmon lies under 5 eV.", "At 633 nm, depending on the polarisation, it reflects 50% along a, 49% along b and 47% along c, a contrast of 3 points.", "The absorption of a small sphere of it in water has no strong, clear peak between 0.5 and 5 eV, but rises to 51 μm² per μm³ by 5 eV. The sphere's plasmon needs ε₁ near −3.5 and a small ε₂.", "From 5.39 eV to 6.08 eV, ε₁ is negative for one polarisation and positive for another, and that is the widest of several such stretches. But to count as hyperbolic it has to be larger in size than ε₂ in both, and no such range is 0.05 eV wide. Within that stretch it comes nearest at 5.51 eV, where ε is −0.36 + 8.9i along a, 0.93 + 8.4i along b and −0.89 + 8.4i along c."]}, "run_times": {"this_property": ["r²SCAN single point with independent-particle optics (16 atoms, 288 k-points, 144-point k-mesh for the optics, 211 bands, k·p interpolation between the k-points): 66 s on 16 vCPUs (AMD EPYC)."]}}